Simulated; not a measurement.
{"formula": "Ba2Ge", "space_group": "Pnma", "property": "point defect", "of": {"defect": "Sr on Ba's site", "site": ["Ba", "4c", 0.1466, 0.25, 0.5846]}, "method": {"name": "HSE06 supercell at one k-point, with the atoms held where r²SCAN left them after a search in PBEsol, and corrected for its size", "program": "VASP 6.6.1, with our DFT code for the band gap and the permittivities, and pydefect 0.10.1 for the correction", "known_error": "This sort of defect wasn't checked systematically, but donors' levels deeper than 0.1 eV were 0.3 eV from measured ones on average, and anion vacancies' 0.5 eV."}, "notes": ["VASP then ran HSE06 on one of the defect's structures and on the perfect cell, with the atoms held. Those are the states that were stable in r²SCAN or might become so, and the hybrid hasn't tested any other charge. The valence-band top is the perfect cell's highest level, moved by r²SCAN's step from its k-point to the true top, and the gap of 0.3 eV is HSE06's by our DFT code.", "An electron that might trap itself beside it wasn't sought. Only the nearest neighbours are listed, so longer bonds may be left out."], "caution": "Some of these results are doubtful; see the notes after them.", "values": {"host_band_gap_eV": 0.31, "stable_charges": [0], "transition_levels": []}, "structure": {"cell": {"a": 8.485, "b": 5.443, "c": 10.143}, "sites": [["Ba", "4c", 0.0173, 0.25, 0.1716], ["Ba", "4c", 0.1466, 0.25, 0.5846], ["Ge", "4c", 0.2491, 0.25, 0.9017]], "relaxed_in": "r²SCAN", "starting_structure": "a measured one from the Crystallography Open Database"}, "ground_state": {"method": "r²SCAN", "program": "our DFT code", "energy_above_hull_meV_per_atom": 0, "magnetic_order": "none"}, "notes_on_the_results": {"notes": ["Charges from +2 to −2 were calculated, in a supercell of 48 atoms whose images lie 13.2 Å apart. There, at one mean-value k-point, away from Γ, VASP relaxed 16 defect structures with PBEsol, and then, with r²SCAN, the best at each charge that the defect held. A relaxation stops, often at its first step in the second functional, once it is predicted to gain under 4 meV more in the first or 8 meV in the second, and that gain is counted. One that runs out of steps may have up to 50 meV left. The size correction (after Kumagai and Oba) uses a static permittivity of 25 to 38 by axis, from our DFT code's perturbation theory with r²SCAN. That functional gives this crystal a direct gap of only 0.19 eV, so the permittivity is a rough one, from a coarse k-mesh that avoids the points of high symmetry. Of two sites it is on the one that is lowest at a charge of 0, by 0.13 eV in PBEsol. Its other charges were started only there, and on another site its levels may differ.", "The defect is neutral at every Fermi level, with no level found in the gap. No positive state was found to be stable in the gap. No negative state was found to be stable in the gap.", "Counting from the valence-band top, the study from r²SCAN's energies, in the same gap, has no level in the gap.", "At a charge of 0, it has 4 Ge at 3.27 to 3.34 Å and 4 Ba at 3.92 to 4.02 Å, where Ba had 4 Ge at 3.33 to 3.41 Å and 4 Ba at 3.93 to 4.04 Å.", "The remaining notes are on the crystal's structure and ground state.", "In r²SCAN, a gap as narrow as this crystal's is often half the real one, or less."]}, "run_times": {"this_property": ["Our DFT code, r²SCAN single point, 2 runs (12 atoms): 12 s (24 k-points) and 19 s (90 k-points) on 4 vCPUs (AMD EPYC).", "Our DFT code, HSE06 single point with band energies, 2 runs (12 atoms, 32 k-points): 1.9 min (bands at 2 k-points) and 2.0 min (bands at 4 k-points) on 32 vCPUs (AMD EPYC).", "Our DFT code, r²SCAN single point with band energies (12 atoms, 54 k-points, bands at 4 k-points): 17 s on 4 vCPUs (AMD EPYC).", "Our DFT code, r²SCAN DFPT permittivity and Born charges with their ground state (12 atoms, 24 k-points): 3.1 min on 16 vCPUs (AMD EPYC).", "Our DFT code, r²SCAN DFPT Γ-point phonons with their ground state (12 atoms, 24 k-points): 9.8 min on 16 vCPUs (AMD EPYC).", "pydefect, finite-size charge corrections, 12 runs: 2 to 3 s each on 4 vCPUs (AMD EPYC), summing to 29 s.", "Its runs, timed or not, include those on the perfect crystal, and the semilocal search for the defect's structures."]}}